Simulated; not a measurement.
{"formula": "Y3Zr3TaN8", "space_group": "R-3m", "property": "optical response and colour of a metal", "method": {"name": "r²SCAN", "program": "dft", "known_error": "In our tests on 21 metals, its reflectance near 633 nm missed the measured one by 4 percentage points in the median, but by 19 to 28 in copper, TiN and AuAl₂, and in an earlier test by 38 in VN."}, "notes": ["The spectrum is that of independent particles, without local fields or spin–orbit coupling. The free electrons' damping isn't calculated, but taken as 0.1 eV. The transitions between bands are smeared by 0.1 eV, and their lifetimes, which would smooth peaks and dips, are left out.", "A reflectance is a flat surface's at normal incidence, and the colour is that of its mirror reflection in daylight. They and ε are means over polarisations. The film is free-standing and has that mean ε, and the sunlight is AM1.5G. The sphere is far smaller than the wavelength, and a value for a range is a mean over photon energy. The dip is the lowest clear local minimum from 390 to 750 nm, and its place is only rough.", "The lowest plasmon is taken as the first energy at which ε₁ rises through zero with an ε₂ under 2, or under 5 if that zero is sharp. The strongest peak of energy loss can lie far higher."], "values": {"unscreened_plasma_energy_of_free_electrons_eV": 4.42, "polarisation_of_plasmon_and_onset": "none, as they are those of the mean ε", "lowest_plasmon_eV": 1.74, "interband_onset_eV": null, "width_of_clear_window_above_plasmon_eV": 0.0, "reflectance_percent": {"450 nm": 23, "550 nm": 12, "633 nm": 6, "650 nm": 5}, "permittivity_at_633_nm": {"ε1": 2.1, "ε2": 1.0}, "dip_in_reflectance": {"wavelength_nm": 650, "reflectance_percent": 5}, "interband_ε2": {"0.5 eV": 5.9, "0.75 eV": 1.5, "1 eV": 1.1, "1.25 eV": 3.2, "1.5 eV": 2.5, "2 eV": 0.73, "3 eV": 4.4, "5 eV": 3.7}, "colour_CIELAB": {"L*": 41, "a*": -2, "b*": -23, "C*": 23}, "sunlight_absorbed_by_an_opaque_piece_percent": 59, "daylight_through_a_10_nm_film_percent": 88, "width_of_hyperbolic_range_eV": 0.0, "absorption_of_a_small_sphere_in_water_um2_per_um3": {"400 to 700 nm": 4.8, "700 to 1350 nm": 28}, "mean_interband_ε2_from_800_to_2500_nm": 2.4}, "structure": {"cell": {"a": 6.517, "c": 16.546}, "sites": [["Y", "9d", 0.5, 0, 0.5], ["Zr", "9e", 0.5, 0, 0], ["Ta", "3a", 0, 0, 0], ["N", "6c", 0, 0, 0.2558], ["N", "18h", 0.1568, 0.8432, 0.0713]], "relaxed_in": "r²SCAN", "starting_structure": "a calculated one from the Alexandria database"}, "ground_state": {"method": "r²SCAN", "program": "dft", "energy_above_hull_meV_per_atom": 41, "magnetic_order": "none"}, "notes_on_the_results": {"notes": ["The free electrons' plasma energy is 4.42 eV (4.4 across c and 4.5 along c). With the transitions between bands, the lowest plasmon lies at 1.74 eV, where the mean ε₁ rises through zero and ε₂, with the free electrons' part, is 1.5. By axis, the lowest plasmons are: 1.73 eV across c and 1.76 eV along c.", "Up to 8 eV, the mean ε₂ of the transitions between bands has local peaks of 3.4 at 1.4 eV and 9.1 at 3.3 eV. It is already over 1 at 0.3 eV, the lowest energy that is looked at, so no onset is given. But it falls under 1 higher up. Counting only energies below 5 eV, it stays there longest from 1.79 eV, and that stretch ends at 2.77 eV. It is over 1 at the plasmon, so no clear window, in which it would stay under 1, opens there.", "Between 0.5 and 5 eV, a small sphere of it in water absorbs with its most prominent peak at 1.55 eV, where its cross-section for each volume is 52 μm² per μm³ and ε is −2.3 + 2.5i. The sphere's plasmon needs ε₁ near −3.5 and a small ε₂."]}, "run_times": {"this_property": ["r²SCAN single point with independent-particle optics (15 atoms, 7×7×7 k-mesh, 162 bands, k·p interpolation between the k-points): 2.2 min on 4 vCPUs (AMD EPYC)."]}}